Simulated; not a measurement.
{"formula": "ErAl", "space_group": "Pbcm", "property": "electric field gradients and quadrupole couplings", "method": {"name": "r²SCAN", "program": "our DFT code", "known_error": "In our tests on 74 crystals, 83 quadrupole couplings of various elements lay typically 10% from the measured ones, and within 25% four times in five, though small ones can be far off."}, "notes": ["The gradients are for atoms at rest. Vzz is the tensor's principal value of largest size. A coupling is the size of eQVzz/h, for the isotope's tabulated quadrupole moment Q (Stone, IAEA, INDC(NDS)-0833, 2021). A site's number counts its element's sites in the structure's order.", "In our tests on five metals of lanthanides with 4f in the core, each relaxed in both codes, our DFT code's and VASP's gradients at atoms other than the lanthanide and Pt differed by up to a quarter, and small ones and their asymmetries by more.", "Any hyperfine field from the 4f moments of Er is left out.", "The remaining notes are on the crystal's structure and ground state.", "Er is calculated as trivalent, with its 4f electrons held in the core, so their moment and levels are left out. Its PAW file is pslibrary's, regenerated with an added f projector that was set by agreement with VASP."], "caution": "Some of these results are doubtful; see the notes after them.", "values": {"sites": {"Er1": {"Vzz_1e21_V_per_m2": null}, "Er2": {"Vzz_1e21_V_per_m2": null}, "Al1": {"Vzz_1e21_V_per_m2": 0.96, "asymmetry": 0.19, "Vzz_axis": "towards a neighbouring Al", "isotope": "27Al", "quadrupole_coupling_size_MHz": 3.39, "highest_NQR_line_MHz": 1.01}, "Al2": {"Vzz_1e21_V_per_m2": -1.64, "asymmetry": 0.27, "Vzz_axis": "at 83° to its shortest bond (to Al)", "isotope": "27Al", "quadrupole_coupling_size_MHz": 5.8, "highest_NQR_line_MHz": 1.71}}}, "structure": {"cell": {"a": 5.774, "b": 11.281, "c": 5.553}, "sites": [["Er", "4d", 0.0997, 0.1675, 0.25], ["Er", "4d", 0.338, 0.484, 0.25], ["Al", "4c", 0.5672, 0.25, 0], ["Al", "4d", 0.1609, 0.9018, 0.25]], "relaxed_in": "r²SCAN", "starting_structure": "a calculated one from the Materials Project"}, "ground_state": {"method": "r²SCAN", "program": "our DFT code", "energy_above_hull_meV_per_atom": 0, "magnetic_order_without_4f_moments": "none"}, "notes_on_the_results": {"notes": ["In 10²¹ V/m², Vzz comes out as −9.72 (asymmetry 0.99) at Er1 and −10.3 (asymmetry 0.87) at Er2. That isn't given as a value, since the 4f electrons are frozen as a round shell, which leaves out their own gradient.", "By Löwdin's projections, Al1's p orbital along the axis of Vzz holds 0.72 electrons, and the two across it 0.84 each on average; Al2's p orbital along the axis of Vzz holds 0.93 electrons, and the two across it 0.78 each on average. These counts move charge from anions to cations, so they compare only between sites with like neighbours, and to about 0.03 electron. In our tests an imbalance of under 0.2 electron followed the gradient poorly.", "Where the asymmetry is near 1, Vzz's sign and axis say little.", "The remaining notes are on the crystal's structure and ground state.", "Learned potentials relaxed some other structures of this formula and put them higher, and DFT didn't calculate them, so one may still be lower."]}, "run_times": {"this_property": ["Our DFT code, r²SCAN single point with electric field gradients, 2 runs (16 atoms): 8 s (252 k-points) and 12 s (512 k-points) on 16 vCPUs (AMD EPYC).", "Our DFT code, r²SCAN single point (16 atoms, 252 k-points): 13 s on 16 vCPUs (AMD EPYC).", "Together these used 8.8 vCPU-minutes."]}}